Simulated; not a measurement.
{"property": "adsorption energy", "adsorbate": "CF3COOH", "adsorbate_name": "trifluoroacetic acid", "adsorbate_formula": "C2HF3O2", "surface": "TiN(111), with a full layer of O in the places of the next N", "series": ["Adsorption of the carboxylic acids, RCOOH, on TiN(111), with a full layer of O in the places of the next N, changing the group R", "Adsorption of CF3COOH on TiN(111), changing how the surface is ended"], "definition": "The energy of the slab with one adsorbate, less those of the relaxed clean slab and the free adsorbate, so that a negative one means binding. It has no zero-point, thermal or spin–orbit term.", "method": "Plane-wave PAW DFT, with a dipole correction and Gaussian smearing of 0.2 eV, extrapolated to none. r²SCAN+rVV10 relaxed the slabs at a cutoff of 570 eV with a shifted 2×2 mesh, and their energies are single points with a shifted 3×3 mesh. rev-vdW-DF2 and vdW-DF2 each relaxed the lowest structure and its references again, with no search of its own (so a looser form may be lower in it) and with the slab scaled to its own lattice, at 510 eV (570 for vdW-DF2). The free adsorbate is in a box, at Γ with 0.01 eV of smearing. The DFT code's cutoffs are the middle of a smooth edge, and its single points have its search for lower electronic states. The slab's runs have no spin.", "slab": "The slab was cut from the bulk crystal, with 7 atomic layers, of which 4 are Ti. The lowest 3 are held at the bulk's places. A held layer of O covers its back. Its cell has 48 Ti, 36 N and 24 O, and one adsorbate on one side, which is 1.08 per nm².", "search": "The learned potential PET-MAD with D3 and another learned potential proposed poses from 240 starts and 48 further moves. DFT took a few steps in 11 trials, and went on to relax 7. The search was for the whole molecule, and didn't look for its reactions, whose products may lie much lower. Starts were put in contact, so a barrier may lie between the gas and a structure here.", "known_errors": "This sort of face wasn't checked against measurements. On others r²SCAN+rVV10 mostly bound small adsorbates too strongly, with mean errors of 23% for atoms, radicals and CO on bare metals, 31% for other molecules there and 41% on bare conducting compounds. Against the RPA on its own structures, on Cu, Ru, Mo and TiN, r²SCAN+rVV10 bound molecules more strongly by 0.42 eV on average (44%, in 38 cases), and atoms and radicals by 0.45 eV (12%, in 17). rev-vdW-DF2 did so by 21% and 13%. In 70 random cases, two searches that were at least as thorough as this one differed by over 0.05 eV in five (by up to 1.2 eV, or about 50%), and in a sixth only one of them found a minimum with the molecule whole. So a lower structure is missed in a few per cent or more. In 25 cases, 1.3 to 2 times the area moved the energy by 0.02 eV on average (1%), and 0.19 at most. On ten metallic faces two more held layers moved CO's and O's energies by 0.06 eV on average (2%), and by 0.13 at most.", "notes": ["The full, ordered layer is an idealised ending."], "adsorption_energy_eV": {"r²SCAN+rVV10": -0.45, "rev-vdW-DF2": -0.34, "vdW-DF2": -0.39}, "agreement": "The 3 functionals agree on the sign. They span 0.11 eV, or 24% of r²SCAN+rVV10's value.", "lower_product_from_another_start": {"about": "So in r²SCAN+rVV10 the whole adsorbate is at best metastable. The barrier to this wasn't calculated and may be high, and other products may lie lower.", "binding": "It is split into C2F3O2 (bonded to the surface's Ti) and H (bonded to the surface's O). Within the adsorbate 1 O–H bond opened. Within the slab 3 Ti–N bonds opened.", "energy_from_the_same_zero_eV": {"r²SCAN+rVV10": -1.24, "rev-vdW-DF2": -1.07, "vdW-DF2": -1.73}}, "in_r²SCAN+rVV10": {"geometry": {"about": "A bond here is a distance within 0.4 Å of the sum of two covalent radii, or 0.3 Å with H.", "binding": "No atom of it is within bonding distance of the surface, and it has no ordinary hydrogen bond.", "pair_that_comes_nearest_to_a_bond_ang": {"adsorbate O to surface Ti": 3.52}, "height_of_its_lowest_F_over_the_outermost_O_ang": 2.54, "its_most_changed_bonds_free_and_adsorbed_ang": {"C–F": [[1.326, 1.332], [1.34, 1.337], [1.34, 1.341]], "C–O": [[1.335, 1.331], [1.194, 1.196]], "O–H": [[0.969, 0.972]]}, "largest_move_in_the_slab_but_for_H_ang": {"Ti": 0.02}, "shortest_distance_to_its_periodic_images_ang": 6.29}, "parts_of_the_energy_eV": {"straining_the_slab": 0.01, "straining_the_adsorbate": 0.01, "between_its_periodic_images_without_the_slab": -0.01, "joining_the_two_in_those_shapes": -0.46}, "rVV10's_term_within_the_whole_eV": -0.31, "bader_charges_e": {"net_on_the_adsorbate's_atoms": -0.01}, "dipole_of_the_free_adsorbate_debye": 2.21, "work_function_clean_and_covered_eV": [5.64, 5.86], "d_band_centre_of_the_clean_site_from_the_fermi_level_eV": {"Ti": 0.69}, "structure": {"about": "In Å, from the slab's nearest atom, with z along the outward normal.", "cell_ang": [[10.347, 0.0, 0.0], [-5.174, 8.961, 0.0], [0.0, 0.0, 30.0]], "adsorbate": ["O 0.82 1.41 2.55", "C 2.00 0.81 2.68", "O 2.24 -0.35 2.58", "C 3.09 1.84 3.05", "F 2.86 3.05 2.52", "F 3.14 1.98 4.39", "F 4.28 1.42 2.63", "H 0.18 0.72 2.30"], "nearest_atoms_of_the_slab": ["O 0.00 0.00 0.00", "O 2.59 1.49 -0.02", "O 2.59 -1.50 -0.04", "O 2.59 4.48 -0.03", "O 0.00 2.99 -0.02", "O 5.18 0.00 -0.02", "O 5.18 2.99 -0.02", "Ti 0.87 1.50 -0.97", "Ti 3.46 3.00 -0.94", "O -2.58 1.49 -0.02", "Ti 3.46 0.01 -0.94", "Ti -1.72 0.01 -0.96"]}}, "as_the_other_functionals_relaxed_it": {"rev-vdW-DF2": {"lattice_longer_by_percent": 0.1, "distance_from_its_O_to_Ti_ang": 3.61}, "vdW-DF2": {"lattice_longer_by_percent": 2.5, "distance_from_its_F_to_Ti_ang": 3.52, "note": "Relaxed again without the adsorbate, its slab ended 0.02 eV below its first form in this functional, and its energies count from that lower one."}}, "orbital_levels_from_the_vacuum_eV": {"about": "An empty level within 1.2 eV of the vacuum is left out.", "r²SCAN+rVV10": {"free_adsorbate": {"highest_filled": -7.88, "lowest_empty": -2.14}}}, "runs_below": "They are those on the slab with its adsorbate, and any that ran out of memory. The references' had like inputs, and are left out with their warnings. The first steps were stopped after six on purpose, which the DFT code can call a failure.", "run_times": ["relaxations with a learned potential, and not DFT (116 atoms): 42 s on one shared H100.", "search for poses with the learned potential PET-MAD-S 1.6.0 and D3 (116 atoms): 705 s on 16 vCPUs (Intel Xeon).", "r²SCAN+rVV10 first steps from several poses in the DFT code, 4 runs (116 atoms): 201 to 1,641 s each on 8 vCPUs (AMD EPYC, Intel Xeon).", "r²SCAN+rVV10 relaxation, 7 runs (116 atoms): 121 to 953 s each on 8 vCPUs (AMD EPYC, Intel Xeon).", "run in the DFT code that needed more memory, 2 runs: 558 to 807 s each on 8 vCPUs (AMD EPYC).", "r²SCAN+rVV10 single point (116 atoms): 660 s on 16 vCPUs (Intel Xeon).", "r²SCAN+rVV10 single point, 2 runs (116 atoms): 434 to 478 s each on 8 vCPUs (AMD EPYC).", "rev-vdW-DF2 relaxation, 2 runs (116 atoms): 217 to 376 s each on 8 vCPUs (AMD EPYC, Intel Xeon).", "rev-vdW-DF2 single point, 2 runs (116 atoms): 118 to 431 s each on 8 vCPUs (AMD EPYC, Intel Xeon).", "vdW-DF2 relaxation, 2 runs (116 atoms): 457 to 715 s each on 8 vCPUs (AMD EPYC, Intel Xeon).", "vdW-DF2 single point, 2 runs (116 atoms): 160 to 289 s each on 8 vCPUs (AMD EPYC, Intel Xeon)."]}